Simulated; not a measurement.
{"formula": "SrPt3Au2", "space_group": "P6/mmm", "property": "relaxed structure and formation energy", "method": {"name": "r²SCAN", "program": "our DFT code", "known_error": "On alloys and other crystals with few anions or none in our tests, it missed measured formation enthalpies by 0.05 eV per atom and volumes by 1.5% on average. Its competing phases and elements may have used one too. Put on one zero, their energies agreed within 0.13 meV per atom in nine of ten, but about one magnetic run in fifty ended in another state."}, "notes": ["A learned potential took the relaxation's first steps, and DFT finished it. No distortion of lower symmetry was looked for, except any that an order of spins or orbitals brings, so the crystal may be unstable against one.", "The values with spin–orbit coupling rest on a further run, with no atom moved. All the others leave it out. In our tests on six compounds, our DFT code and VASP differed by 0.01 eV per atom on average in the coupling's effect on the formation energy.", "The hull is built from a list of measured and predicted phases of these elements, in the same method. Most of those were relaxed by a learned potential and then loosely by DFT, which in a few left the potential's cell as it was.", "In our tests the cohesive energies of 22 transition metals missed by 0.4 eV per atom on average, and a compound carries its elements' errors in proportion.", "The states at the Fermi level are averaged over about 0.1 eV.", "The formation energy is relative to fcc Sr (ferromagnetic in r²SCAN, unlike the real metal; the moments lower that metal by about 8 meV per Sr atom), fcc Pt and fcc Au.", "Our list of phases has no other structure of this formula, so none was compared."], "structure": {"cell": {"a": 5.493, "c": 4.502}, "sites": [["Sr", "1a", 0, 0, 0], ["Pt", "3g", 0.5, 0, 0.5], ["Au", "2c", "1/3", "2/3", 0]], "relaxed_in": "r²SCAN", "before_relaxation": {"source": "a calculated one from the Open Quantum Materials Database", "space_group": "P6/mmm", "cell": {"a": 5.499, "c": 4.502}, "sites": [["Sr", "1a", 0, 0, 0], ["Pt", "3g", 0.5, 0, 0.5], ["Au", "2c", "1/3", "2/3", 0]]}}, "values": {"formation_energy_eV_per_atom": -0.564, "energy_above_hull_meV_per_atom": 4, "cohesive_energy_eV_per_atom": 4.84, "band_gap_eV": 0.0, "states_at_fermi_level_per_eV_per_atom": 0.51, "unenhanced_sommerfeld_coefficient_mJ_per_K2_per_mol_of_atoms": 1.21, "density_g_per_cm3": 15.06, "volume_Å3_per_atom": 19.6, "magnetic_order": "none", "formation_energy_with_spin_orbit_eV_per_atom": -0.55, "band_gap_with_spin_orbit_eV": 0.0, "states_at_fermi_level_with_spin_orbit_per_eV_per_atom": 0.56, "dimensions_of_bonding": 3, "is_polar": false, "nearest_neighbours_Å": {"Pt–Au": 2.75, "Pt–Pt": 2.75, "Sr–Au": 3.17}, "neighbours": {"Sr": "6 Au at 3.17 Å and 12 Pt at 3.55 Å", "Pt": "4 Pt at 2.75 Å, 4 Au at 2.75 Å and 4 Sr at 3.55 Å [icosahedron]", "Au": "6 Pt at 2.75 Å, 3 Sr at 3.17 Å and 3 Au at 3.17 Å"}, "lowest_mixture_of_other_formulas": [{"formula": "Sr2Pt5Au5", "space_group": "Pmmm", "share_of_atoms": 0.8, "formation_energy_eV_per_atom": -0.56, "structure_is_from": "Alexandria"}, {"formula": "SrPt5", "space_group": "P6/mmm", "share_of_atoms": 0.2, "formation_energy_eV_per_atom": -0.601, "structure_is_from": "the Materials Project"}], "energy_above_that_mixture_meV_per_atom": 4}, "notes_on_the_results": {"notes": ["The relaxed crystal is itself among the listed phases, one from OQMD.", "No lower state came from starting with parallel spins."]}, "run_times": {"relaxation_and_ground_state": ["The learned potential PET-MAD, first guess at the structure, which DFT may not use (6 atoms): 11 s on 4 vCPUs (AMD EPYC).", "Our DFT code, r²SCAN single point, 5 runs (6 atoms): from 8 s (80 k-points, spin-polarised) to 12 s (392 k-points, spin-polarised, light settings) on 4 vCPUs (AMD EPYC), summing to 50 s.", "Our DFT code, r²SCAN relaxation (6 atoms, 441 k-points, 5 steps): 12 s on 4 vCPUs (AMD EPYC).", "Our DFT code, r²SCAN single point with band energies (6 atoms, 441 k-points, bands at 166 k-points): 14 s on 4 vCPUs (AMD EPYC).", "Our DFT code, r²SCAN single point with density of states (6 atoms, 189 k-points, 1,512-point k-mesh for the density of states): 12 s on 4 vCPUs (AMD EPYC).", "Our DFT code, r²SCAN+SOC single point with density of states (6 atoms, 189 k-points, 1,512-point k-mesh for the density of states): 17 s on 16 vCPUs (AMD EPYC).", "Together these used 11 vCPU-minutes."]}}